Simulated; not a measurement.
{"material": "amorphous SiO₂/largely crystalline HfO₂ with an oxide layer of 75% Al and 25% Ca", "family": "dipole layers between amorphous silica and largely crystalline hafnia", "design": {"dopant": "Ca", "codopant": "Al", "share": 75}, "added_cations_1e14_per_cm2": {"Al": 5.44, "Ca": 1.81}, "method": "Learned potentials made this structure. NEP89 quenched the two films, and PET-MAD relaxed them, and then, with every mass set to 25 u, melted the middle of the stack at 5000 K, held it at 3200 K for 4.5 ps, cooled it to 1400 K in 9 ps and then to 100 K, and relaxed it. r²SCAN at 500 eV (PAW, Γ point, dipole correction) then relaxed it for up to 12 steps, towards 0.12 eV/Å. Atoms tagged 0 stayed where the potentials put them, and those tagged 2 moved as one body. The undoped stacks' and crystalline oxides' values were calculated beforehand in the DFT code, with the same PAW files. A threshold shift is the vacuum step of a blank, which is the same stack with a layer of HfO₂, less this stack's.", "check_against_measurements": "This method missed its check: for six elements, differences between mean shifts were 0.32 V off, where 0.25 was allowed and predicting no change gives 0.44. That supports a large change's direction, and not its size. The other quantities are unchecked. Measured with Al alone, in other stacks: +40 mV for each 10¹⁴/cm² (Suarez-Segovia et al., IEEE Electron Device Letters), and +0.12 V for 0.56 nm of its oxide (Zheng et al., IEEE Transactions on Electron Devices, 2022). No measured shift was compared for Ca.", "limits": "There is no silicon channel, gate metal or fixed charge, and the layer was put at the interface by hand. The potentials have no explicit long-range electrostatics. PET-MAD's energies favour large dipoles more than r²SCAN's do, so it probably exaggerates differences between layers. The slab's free faces can set its gap. The melt's height is fixed by an assumed volume for each oxide, which the added thickness mostly repeats.", "note": "This is one small glass. Its step scatters from glass to glass by 0.6 to 1.2 V, depending on the layer, so only the mean of many is a prediction. A state's shares are as the DFT code divides it among the atoms, and another division would give other shares.", "zero_of_the_shifts": "The blank only adds HfO₂ to HfO₂, which should shift nothing, yet its vacuum step lies 0.26 ± 0.05 V from that of the stack with no layer, for an unknown cause. So the zero of these shifts is unsure by about that much, and those from the blank were mostly more negative than the measured ones. This layer's mean shift is negative from the blank and positive from the stack with no layer, so the calculation doesn't show which way it moves a threshold.", "threshold_shift_of_all_cells_V": {"mean": -0.211, "standard_error": 0.076, "cells": 126, "mean_from_the_stack_with_no_layer": 0.06}, "r2SCAN": {"vacuum_step_hafnia_less_silica_eV": -0.698, "slab_gap_eV": 4.046, "highest_filled_state_shares": {"O": 0.96, "Si": 0.01, "Hf": 0.01, "Al": 0.01, "Ca": 0.0}, "lowest_empty_state_shares": {"O": 0.4, "Si": 0.0, "Hf": 0.6, "Al": 0.0, "Ca": 0.0}, "threshold_shift_V": -1.23, "largest_force_left_eV_per_angstrom": 0.937, "dopants": {"Al": {"effective_coordination_number": 4.03, "oxygen_bond_angstrom": 1.807, "share_of_its_oxygens_on_Si": 0.76, "share_of_its_oxygens_on_Hf": 0.29}, "Ca": {"effective_coordination_number": 5.91, "oxygen_bond_angstrom": 2.419, "share_of_its_oxygens_on_Si": 0.92, "share_of_its_oxygens_on_Hf": 0.08}}, "Si_O_Si_bridges": 38, "oxygens_on_one_Si": 21, "O_O_bonds": 0}, "structure_from_the_learned_potentials": {"cell_angstrom": [10.5, 10.5, 28.0], "elements": "O O O O Si O O Si Si Si O O Si O O O O Si Si O O O O O Si Si O Si O O O O O Si Si Si O Si Si Si Si O O O O O O Si O O O O O O O O O O Si Si Si O O Si O O Si O O O Si O O O O O Hf O O Hf O O O O Hf O O O O O O O Hf O Hf O Hf O O Hf O O Hf Hf Hf Hf O Hf Hf O O Hf O O Hf O O O O O O Hf Hf O Hf O O O O O Hf Hf Hf O O Hf O Hf O O Hf O O O Al O Al O O O O O O Ca Ca O Al Al O O Al O Al", "tags": "1011010000011000100100010110010101111111100011011001010111101110100100012111122221221221111122111222111211122112121221212111211212122222122112221111111111111111111", "positions_angstrom": [[4.078, 5.405, 12.326], [8.428, 9.501, 7.174], [1.107, 2.832, 9.398], [9.76, 5.802, 13.412], [6.46, 1.243, 5.698], [5.717, 4.532, 15.82], [7.334, 5.438, 5.415], [0.918, 10.482, 6.212], [5.293, 10.36, 7.943], [8.407, 6.592, 5.873], [3.147, 2.494, 5.781], [7.58, 2.953, 17.124], [7.558, 7.821, 11.04], [2.041, 4.934, 5.751], [6.105, 4.55, 7.665], [6.341, 0.931, 7.29], [5.258, 0.111, 9.55], [0.314, 2.493, 8.025], [7.405, 8.448, 7.87], [1.299, 8.228, 9.824], [0.814, 1.424, 6.935], [8.409, 8.034, 5.043], [5.873, 8.886, 7.481], [4.758, 5.322, 9.77], [0.693, 5.272, 6.619], [5.269, 9.224, 15.144], [0.383, 2.146, 14.354], [3.574, 0.929, 5.826], [9.287, 2.164, 8.418], [5.357, 2.755, 9.578], [3.861, 0.274, 7.302], [2.464, 9.452, 12.316], [2.281, 0.068, 5.314], [0.217, 9.181, 8.842], [9.024, 6.153, 14.807], [10.169, 5.917, 11.816], [3.781, 7.559, 10.937], [0.487, 6.838, 9.125], [9.175, 1.293, 9.799], [6.422, 3.053, 15.879], [10.051, 0.694, 14.347], [7.872, 6.982, 7.366], [10.147, 10.115, 5.264], [5.003, 0.852, 5.028], [7.365, 9.184, 11.866], [9.822, 7.85, 8.653], [0.218, 3.897, 7.284], [6.015, 1.409, 10.286], [1.865, 3.516, 11.747], [9.927, 5.966, 5.848], [1.153, 6.205, 7.847], [0.249, 5.742, 10.182], [7.592, 0.254, 5.038], [8.862, 0.794, 13.208], [3.555, 4.084, 7.792], [7.605, 1.229, 10.021], [0.626, 10.02, 14.222], [5.939, 1.045, 11.867], [0.535, 3.198, 10.937], [6.264, 4.364, 6.033], [4.731, 6.232, 11.12], [9.964, 10.372, 9.544], [8.948, 7.016, 11.343], [4.898, 4.13, 8.705], [10.01, 1.897, 11.044], [6.743, 2.852, 5.583], [3.355, 4.049, 6.166], [9.912, 4.228, 11.638], [0.94, 9.397, 7.416], [4.732, 4.597, 5.478], [8.635, 9.6, 5.565], [7.405, 8.342, 9.482], [4.403, 9.58, 21.156], [0.143, 9.526, 17.336], [9.547, 7.469, 15.568], [2.809, 6.096, 17.293], [9.356, 4.328, 17.581], [7.172, 0.834, 22.916], [1.874, 9.579, 20.95], [0.632, 2.581, 22.539], [7.172, 7.836, 22.928], [10.425, 6.027, 17.55], [7.172, 4.329, 22.922], [4.729, 4.335, 22.965], [3.816, 0.853, 17.15], [4.729, 7.829, 22.967], [4.408, 2.583, 21.151], [8.163, 0.946, 19.259], [5.585, 0.802, 18.818], [5.241, 6.086, 17.538], [2.964, 4.273, 19.22], [3.821, 9.126, 14.421], [5.877, 2.581, 22.545], [9.651, 9.58, 21.159], [4.099, 4.375, 17.495], [2.88, 9.464, 17.315], [6.652, 2.511, 18.904], [4.73, 0.833, 22.967], [7.123, 6.089, 20.967], [5.876, 9.58, 22.548], [7.758, 6.205, 17.225], [0.45, 7.836, 19.111], [9.468, 0.638, 17.603], [0.627, 6.081, 22.541], [1.428, 2.582, 18.824], [1.535, 9.538, 18.852], [7.444, 6.245, 14.502], [3.289, 7.831, 21.436], [5.872, 6.082, 22.548], [0.452, 0.779, 19.128], [8.074, 9.509, 17.448], [8.536, 7.833, 21.45], [2.506, 4.056, 14.401], [7.122, 9.582, 20.963], [6.747, 6.119, 18.939], [4.406, 6.083, 21.148], [9.984, 4.335, 22.97], [8.128, 4.402, 19.283], [1.925, 7.834, 22.914], [2.987, 7.792, 19.318], [9.652, 6.084, 21.155], [1.463, 6.045, 18.87], [6.783, 9.667, 18.889], [2.96, 0.964, 19.043], [3.292, 4.332, 21.433], [9.196, 0.736, 15.7], [5.555, 4.174, 18.964], [1.879, 2.584, 20.95], [8.168, 7.728, 19.334], [1.926, 4.328, 22.907], [4.054, 7.768, 17.579], [3.294, 0.831, 21.434], [8.54, 4.333, 21.448], [9.985, 0.832, 22.968], [9.655, 2.585, 21.156], [0.631, 9.579, 22.54], [0.406, 4.289, 19.17], [8.542, 0.832, 21.445], [1.925, 0.829, 22.904], [5.15, 2.45, 16.85], [9.441, 7.846, 17.527], [1.876, 6.088, 20.954], [9.983, 7.829, 22.972], [7.128, 2.587, 20.961], [7.274, 0.152, 12.884], [1.346, 6.45, 12.21], [1.956, 2.584, 15.117], [9.262, 4.681, 15.574], [10.32, 2.553, 17.452], [6.954, 2.485, 14.532], [5.262, 10.042, 16.56], [2.533, 2.792, 16.994], [5.45, 7.706, 15.747], [8.929, 3.331, 13.684], [4.798, 9.377, 12.036], [5.606, 8.061, 18.876], [2.347, 10.035, 14.042], [2.15, 7.937, 11.517], [6.235, 9.854, 14.051], [6.228, 6.878, 11.359], [6.418, 6.191, 15.895], [2.829, 0.985, 15.174], [2.531, 4.749, 12.811]]}, "structure_after_r2SCAN": {"cell_angstrom": [10.5, 10.5, 28.0], "elements": "O O O O Si O O Si Si Si O O Si O O O O Si Si O O O O O Si Si O Si O O O O O Si Si Si O Si Si Si Si O O O O O O Si O O O O O O O O O O Si Si Si O O Si O O Si O O O Si O O O O O Hf O O Hf O O O O Hf O O O O O O O Hf O Hf O Hf O O Hf O O Hf Hf Hf Hf O Hf Hf O O Hf O O Hf O O O O O O Hf Hf O Hf O O O O O Hf Hf Hf O O Hf O Hf O O Hf O O O Al O Al O O O O O O Ca Ca O Al Al O O Al O Al", "tags": "1011010000011000100100010110010101111111100011011001010111101110100100012111122221221221111122111222111211122112121221212111211212122222122112221111111111111111111", "positions_angstrom": [[3.88, 5.406, 12.356], [8.428, 9.501, 7.174], [1.045, 2.852, 9.432], [9.634, 5.839, 13.336], [6.46, 1.243, 5.698], [5.03, 4.203, 15.2], [7.334, 5.438, 5.415], [0.918, 10.482, 6.212], [5.293, 10.36, 7.943], [8.407, 6.592, 5.873], [3.147, 2.494, 5.781], [6.726, 2.65, 16.651], [7.348, 7.923, 11.099], [2.041, 4.934, 5.751], [6.105, 4.55, 7.665], [6.341, 0.931, 7.29], [5.192, 0.1, 9.521], [0.314, 2.493, 8.025], [7.405, 8.448, 7.87], [1.205, 8.202, 9.788], [0.814, 1.424, 6.935], [8.409, 8.034, 5.043], [5.873, 8.886, 7.481], [4.7, 5.23, 9.836], [0.693, 5.272, 6.619], [4.558, 8.851, 14.886], [-0.128, 2.0, 13.999], [3.574, 0.929, 5.826], [9.287, 2.164, 8.418], [5.315, 2.729, 9.465], [3.861, 0.274, 7.302], [2.302, 9.321, 12.245], [2.281, 0.068, 5.314], [0.158, 9.181, 8.811], [8.48, 5.874, 14.43], [9.932, 5.91, 11.738], [3.62, 7.467, 10.823], [0.389, 6.836, 9.071], [9.097, 1.269, 9.779], [5.601, 2.687, 15.38], [9.525, 0.558, 13.944], [7.872, 6.982, 7.366], [10.147, 10.115, 5.264], [5.003, 0.852, 5.028], [6.938, 9.219, 11.98], [9.761, 7.862, 8.571], [0.218, 3.897, 7.284], [5.941, 1.429, 10.213], [1.657, 3.48, 11.829], [9.927, 5.966, 5.848], [1.153, 6.205, 7.847], [0.078, 5.778, 10.142], [7.592, 0.254, 5.038], [8.347, 0.806, 12.819], [3.555, 4.084, 7.792], [7.52, 1.222, 9.975], [0.098, 9.862, 13.877], [5.624, 1.146, 11.738], [0.371, 3.19, 10.943], [6.264, 4.364, 6.033], [4.607, 6.19, 11.141], [9.913, 10.36, 9.532], [8.748, 7.065, 11.335], [4.898, 4.13, 8.705], [9.902, 1.875, 11.034], [6.743, 2.852, 5.583], [3.355, 4.049, 6.166], [9.687, 4.226, 11.524], [0.94, 9.397, 7.416], [4.732, 4.597, 5.478], [8.635, 9.6, 5.565], [7.364, 8.441, 9.501], [3.249, 9.415, 20.637], [-0.901, 9.376, 16.885], [8.494, 7.279, 15.167], [1.689, 5.979, 16.716], [8.374, 4.152, 17.19], [6.018, 0.668, 22.396], [0.72, 9.413, 20.431], [-0.522, 2.415, 22.019], [6.018, 7.671, 22.408], [9.348, 5.906, 17.154], [6.018, 4.164, 22.403], [3.575, 4.169, 22.445], [2.952, 0.643, 16.868], [3.574, 7.663, 22.448], [3.254, 2.417, 20.632], [7.07, 0.769, 18.768], [4.514, 0.637, 18.398], [4.165, 5.987, 16.742], [1.893, 4.162, 18.579], [2.903, 8.485, 14.699], [4.723, 2.416, 22.025], [8.496, 9.414, 20.64], [2.98, 4.318, 16.765], [1.844, 9.408, 16.883], [5.623, 2.378, 18.389], [3.576, 0.668, 22.448], [5.969, 5.924, 20.448], [4.722, 9.415, 22.029], [6.763, 5.786, 16.708], [-0.633, 7.702, 18.67], [8.45, 0.532, 17.148], [-0.527, 5.916, 22.021], [0.428, 2.422, 18.33], [0.45, 9.404, 18.375], [7.008, 5.564, 13.823], [2.135, 7.665, 20.916], [4.718, 5.916, 22.029], [-0.62, 0.629, 18.674], [7.064, 9.416, 16.928], [7.382, 7.667, 20.93], [2.176, 3.982, 14.442], [5.968, 9.417, 20.444], [5.592, 5.901, 18.322], [3.252, 5.917, 20.629], [8.83, 4.169, 22.45], [7.006, 4.16, 18.805], [0.771, 7.668, 22.395], [1.881, 7.619, 18.769], [8.498, 5.919, 20.636], [0.407, 5.896, 18.371], [5.706, 9.418, 18.318], [1.914, 0.797, 18.672], [2.138, 4.166, 20.913], [8.499, 0.538, 15.192], [4.505, 4.031, 18.24], [0.725, 2.418, 20.431], [7.041, 7.576, 18.771], [0.771, 4.162, 22.388], [2.929, 7.644, 17.012], [2.14, 0.666, 20.914], [7.386, 4.168, 20.928], [8.831, 0.667, 22.448], [8.501, 2.419, 20.636], [-0.524, 9.413, 22.02], [-0.648, 4.124, 18.717], [7.388, 0.667, 20.925], [0.771, 0.663, 22.384], [4.332, 2.082, 16.256], [8.393, 7.733, 17.109], [0.722, 5.922, 20.435], [8.829, 7.664, 22.452], [5.973, 2.421, 20.442], [6.617, 0.349, 13.087], [1.23, 6.355, 12.16], [1.44, 2.347, 14.717], [8.702, 4.415, 15.198], [9.374, 2.391, 16.996], [6.282, 1.95, 14.136], [4.417, 9.524, 16.413], [1.66, 2.455, 16.566], [5.29, 7.466, 14.964], [8.293, 3.136, 13.333], [4.55, 9.486, 11.573], [4.499, 7.78, 18.376], [1.838, 9.76, 13.893], [2.024, 7.813, 11.458], [5.156, 9.876, 13.792], [6.073, 6.885, 11.3], [5.824, 5.814, 15.139], [2.335, 0.786, 14.678], [2.289, 4.786, 12.796]]}, "run_times": ["melt and quench of 2 cells with the learned potential PET-MAD, 64 runs (163 atoms): 1,989 to 5,285 s each on 4 vCPUs (AMD EPYC, Intel Xeon).", "r²SCAN relaxation, 127 runs (163 atoms): 100 to 832 s each on 16 vCPUs (AMD EPYC, Intel Xeon).", "HSE06 single point, 4 runs (163 atoms): 403 to 799 s each on 16 vCPUs (AMD EPYC, Intel Xeon)."]}